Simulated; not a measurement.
{"formula": "C3H5NO", "space_group": "P2_1/c", "property": "Bader charges", "method": {"name": "r²SCAN+rVV10, with Bader's analysis of the density", "program": "our DFT code", "known_error": "In our tests on over 100 crystals, our DFT code's and VASP's mean charges of an element differed by 0.01 e in the median, and by about 0.3 e at most, in perchlorates, where our DFT code's match a calculation with all the electrons."}, "notes": ["Sites are numbered by element in the order of the structure's list, and are given only where an element's atoms differ by 0.05 e or more.", "A Bader charge is not an oxidation state: in a salt it's usually smaller, and in an alloy it also counts how the atoms share the space.", "Our own script averages the atoms' charges, and gives any maximum of the density on a bond between two like atoms of a non-metal or metalloid to those atoms.", "The remaining notes are on the crystal's structure and ground state.", "In a crystal of molecules, the gap in r²SCAN+rVV10 was typically 35 to 45% narrower than by G₀W₀ in our tests."], "caution": "The crystal's structure or ground state is in some doubt; see the notes after the results.", "structure": {"cell": {"a": 8.14, "b": 5.559, "c": 9.705, "beta": 122.32}, "sites": [["C", "4e", 0.1409, 0.1566, 0.3809], ["C", "4e", 0.2135, 0.5151, 0.9937], ["C", "4e", 0.3258, 0.7187, 0.9867], ["H", "4e", 0.0578, 0.1948, 0.8851], ["H", "4e", 0.1641, 0.1527, 0.2807], ["H", "4e", 0.1939, 0.512, 0.096], ["H", "4e", 0.3776, 0.6509, 0.7045], ["H", "4e", 0.4826, 0.4872, 0.6146], ["O", "4e", 0.3475, 0.7524, 0.3698], ["N", "4e", 0.4011, 0.629, 0.6123]], "relaxed_in": "r²SCAN+rVV10", "starting_structure": "a measured one from the Crystallography Open Database"}, "values": {"mean_charges_e": {"C": 0.47, "H": 0.24, "O": -1.28, "N": -1.35}, "charges_of_unlike_sites_e": {"C1": -0.06, "C2": -0.06, "C3": 1.53, "H1": 0.07, "H2": 0.07, "H3": 0.07, "H4": 0.51, "H5": 0.5}, "mean_basin_volumes_Å3": {"C": 10.1, "H": 5.1, "O": 16.7, "N": 17.6}}, "ground_state": {"method": "r²SCAN+rVV10", "program": "our DFT code", "energy_above_hull_meV_per_atom": 173, "magnetic_order": "none"}, "notes_on_the_results": {"notes": ["The basins leave out 2% of the cell, where the density is under 0.001 electrons per bohr³.", "The remaining notes are on the crystal's structure and ground state.", "Its volume ends 7% smaller than in the measured structure from which it began. The calculation leaves out thermal and zero-point expansion.", "Another structure of this formula, a measured one (COD 4500780) in space group P-1, made of separate C₆H₁₀O₂N₂ molecules, lies 58 meV per atom below the crystal."]}, "run_times": {"this_property": ["Our DFT code, r²SCAN+rVV10 single point with Bader charges (40 atoms, 120 k-points): 26 s on 16 vCPUs (AMD EPYC)."]}}